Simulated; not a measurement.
{"formula": "Ag2SnF6", "space_group": "P2_1/c", "property": "effective masses", "method": {"name": "r²SCAN without spin–orbit coupling or phonons, as the bare bands' conductivity masses, averaged over each edge's carriers at 300 K", "program": "The DFT code and BoltzTraP2 26.3.1"}, "notes": ["A carrier's mass is the harmonic mean over directions.", "The distance to the next band is the least at one k-point, among the states within 0.1 eV of the edge.", "Spin–orbit coupling on its heavy atoms can change the masses markedly.", "Coordinates of k are in the reciprocal axes of the conventional cell.", "The remaining notes are on the crystal's structure and ground state.", "r²SCAN puts Cu's and Ag's filled d levels too high, so such a compound's gap is typically 1 to 2 eV too narrow, and can close."], "caution": "Some of these results are doubtful; see the notes after them.", "structure": {"cell": {"a": 5.935, "b": 5.987, "c": 9.616, "beta": 119.24}, "sites": [["Ag", "4e", 0.3228, 0.0716, 0.7737], ["Sn", "2a", 0, 0, 0], ["F", "4e", 0.0395, 0.0977, 0.2067], ["F", "4e", 0.2439, 0.7502, 0.1053], ["F", "4e", 0.3043, 0.1836, 0.0414]], "relaxed_in": "r²SCAN", "starting_structure": "a calculated one from the Open Quantum Materials Database"}, "values": {"electron_mass_mₑ": 0.55, "electron_masses_by_direction_mₑ": {"at 4° from the normal to the bc plane": 0.52, "along b": 0.56, "at 4° from c": 0.57}, "electron_density_of_states_mass_mₑ": 0.54, "effective_density_of_conduction_states_at_300_K_per_cm3": 1e+19, "conduction_bottom_at": "Γ", "distance_to_the_next_conduction_band_eV": 2.05, "hole_mass_mₑ": 8.4, "hole_masses_by_direction_mₑ": {"along b": 5.0, "at 6° from the normal to the bc plane": 7.6, "at 6° from c": 41}, "hole_density_of_states_mass_mₑ": 8.0, "effective_density_of_valence_states_at_300_K_per_cm3": 5.7e+20, "valence_top_at": "zone-boundary point k = (0.5, 0, 0)", "distance_to_the_next_valence_band_eV": 0.0}, "ground_state": {"method": "r²SCAN", "program": "dft", "energy_above_hull_meV_per_atom": 23, "magnetic_order": "none"}, "notes_on_the_results": {"notes": ["The gap of these bands, 2.04 eV, is well under HSE06's with spin–orbit coupling, 3.46, so their edges may be other states than the real ones, or have other shapes.", "The remaining notes are on the crystal's structure and ground state.", "The crystal's relaxation moved far from the starting structure.", "The crystal lies 23 meV per atom above another structure of this formula, one from our own calculations in space group C2/m."], "on_the_method": {"known_error": "We have no test on bands as narrow as its holes', whose masses depend strongly on the functional, and whose real carriers often hop as small polarons."}}, "run_times": {"this_property": ["r²SCAN single point with band energies, 5 runs (18 atoms, 36 k-points): from 10 s (bands at 55 k-points) to 17 s (bands at 320 k-points) on 16 vCPUs (AMD EPYC), summing to 66 s.", "BoltzTraP2, band interpolation and Boltzmann transport (18 atoms, 9 bands, 459 irreducible k-points): 8 s on 4 vCPUs (Intel Xeon).", "Together these used 18 vCPU-minutes."]}}